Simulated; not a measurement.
{"formula": "BaSr4Au2O8", "space_group": "I4/mmm", "property": "large polarons", "method": {"name": "r²SCAN, by Fröhlich's model and Feynman's solution of it, from the band masses, the Born charges and the vibrations at Γ", "program": "dft", "known_error": "In our tests on six simple semiconductors and halides, the electrons' coupling lay within 20% of the value that follows from measurements in five (listed by Devreese, arXiv:cond-mat/0004497) and was half of it in CuCl (whose measured phonon we took from memory), and holes, edges of d or f bands and compounds of Pb, Bi or Po weren't tested."}, "notes": ["Spin–orbit coupling is left out. Where an edge is made of the levels of Au, other than s levels, it can change that carrier's mass severalfold, and the other values change with the mass.", "Masses are in electron masses, at the polar phonons' energy from each band edge, and α is the Fröhlich coupling. The model leaves out short-range forces, which can trap a carrier whatever its α.", "Here k is in the reciprocal vectors of the cell that is given.", "The remaining notes are on the crystal's structure and ground state.", "In our tests on compounds of Rh, Ir, Pd, Pt or Au with oxygen or a halogen, the gap in r²SCAN was typically 30 to 50% narrower than HSE06's, which may itself be too wide."], "structure": {"cell": {"a": 8.434, "c": 6.584}, "sites": [["Ba", "2a", 0, 0, 0], ["Sr", "8h", 0.2784, 0.2784, 0], ["Au", "4d", 0, 0.5, 0.25], ["O", "16n", 0, 0.2603, 0.2432]], "relaxed_in": "r²SCAN", "starting_structure": "a calculated one, made by putting other elements into a structure from the Materials Project or the Crystallography Open Database and relaxing it with the learned potential PET-OMat"}, "values": {"electron_frohlich_coupling": 2.15, "electron_polaron_binding_meV": 96, "electron_polaron_mass_m_e": 0.83, "hole_frohlich_coupling": 3.66, "hole_polaron_binding_meV": 167, "hole_polaron_mass_m_e": 3.8, "mean_longitudinal_polar_phonon_meV": 44}, "ground_state": {"method": "r²SCAN", "program": "dft", "energy_above_hull_meV_per_atom": 0, "magnetic_order": "none"}, "notes_on_the_results": {"notes": ["ε∞ is 4.35 and ε₀ is 13.1, and 1/ε∞ − 1/ε₀, as a mean over directions, is 0.154. The longitudinal polar modes that screen most lie between 19 and 77 meV. One mean stands for them only roughly.", "Electrons, at the zone-boundary point k = (1, 0, 0): the conductivity mass is 0.54, and α uses ⟨√m⟩² = 0.57. Summed over the polar modes, α is 2.15, and with a mean phonon of 43 meV the length √(ħ/2mω) is 12.5 Å. The polaron is bound by 95.6 meV, and its mass is 0.83.", "Holes, at the zone-boundary point k = (1, 0, 0): the conductivity mass is 1.6, and α uses ⟨√m⟩² = 1.6. Summed over the polar modes, α is 3.66, and with a mean phonon of 43 meV the length √(ħ/2mω) is 7.3 Å. The polaron is bound by 167 meV, and its mass is 3.8."]}, "run_times": {"this_property": ["r²SCAN DFPT Γ-point phonons, permittivity and Born charges with their ground state (15 atoms, 4×4×4 k-mesh, further k-points of its own for the field's response): 43 s on 16 vCPUs (AMD EPYC).", "r²SCAN single point with band energies (15 atoms, 45 k-points, bands at 49 k-points): 19 s on 4 vCPUs (AMD EPYC).", "Together these used 13 vCPU-minutes."]}}